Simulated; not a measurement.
{"formula": "Y2VO5", "space_group": "P2_12_12_1", "property": "band gap and magnetic moments under pressure", "method": {"name": "r²SCAN+U (U = 1 eV on V), from cells of slightly less and more volume with the shape and atoms relaxed, at 0 K", "program": "dft", "known_error": "In our tests of r²SCAN on nine mostly stiff crystals without moments, the gap's dE/d ln V was on average 1.0 eV from the measured one and its dE/dP 7 meV per GPa, though a soft crystal's error per GPa can be many times that, and those tests say nothing of a magnet's slopes."}, "notes": ["The remaining notes are on the crystal's structure and ground state.", "r²SCAN+U can choose the wrong magnetic order, or give one to a crystal that really has none.", "A U can give moments to a compound with one d electron that really has none, as it does the metal SrVO₃, and VO₂, whose ions really pair.", "With a U, an order of the d orbitals can distort a crystal far more than it really does."], "caution": "Some of these results are doubtful; see the notes after them.", "structure": {"cell": {"a": 3.552, "b": 7.454, "c": 15.397}, "sites": [["Y", "4a", 0.0008, 0.1096, 0.2592], ["Y", "4a", 0.0013, 0.122, 0.9217], ["V", "4a", 0.0267, 0.1243, 0.5787], ["O", "4a", 0.0004, 0.8479, 0.8499], ["O", "4a", 0.001, 0.3439, 0.1721], ["O", "4a", 0.0015, 0.4002, 0.9887], ["O", "4a", 0.0017, 0.493, 0.8241], ["O", "4a", 0.0031, 0.8397, 0.0443]], "relaxed_in": "r²SCAN+U (U = 1 eV on V)", "starting_structure": "a calculated one from the Alexandria database"}, "values": {"gap_slope_with_pressure_meV_per_GPa": -6.5, "gap_slope_with_log_volume_eV": 1.0, "least_direct_gap_slope_with_log_volume_eV": 0.68, "log_moment_slope_with_log_volume": 0.16, "hydrostatic_bulk_modulus_GPa": 155}, "ground_state": {"method": "r²SCAN+U", "program": "dft", "energy_above_hull_meV_per_atom": 52, "band_gap_eV": 1.15, "magnetic_order": "ferromagnetic", "kind_of_order_is_decided_in_this_method": false}, "notes_on_the_results": {"notes": ["With 2% less and more volume (steps of 0.02 in ln V), and the shape and atoms relaxed, in the same magnetic order, the pressure changes by +3.27 and −2.93 GPa, which is a bulk modulus of 155 GPa. Each 1% of volume changes a by 0.18%, b by 0.44% and c by 0.38%.", "The r²SCAN+U gap changes by −22 meV when squeezed and by +18 meV when stretched, so dE/d ln V is 1.00 eV and dE/dP is −6.5 meV per GPa.", "The least direct gap changes by −15 meV when squeezed and by +12 meV when stretched, so its dE/d ln V is 0.68 eV and its dE/dP is −4.4 meV per GPa.", "The integral of the spin density's size, which is 0.15 μB per atom, changes by −0.35% when squeezed and by +0.29% when stretched, so d ln m/d ln V is 0.16. The net moment doesn't change.", "A slope of under 1 eV in the volume is within the method's error, so even its sign is unsure.", "The remaining notes are on the crystal's structure and ground state.", "The crystal's relaxation began in space group Pnma with 32 atoms in the primitive cell, and didn't keep that symmetry.", "The magnetic order is undecided, since the lowest states are too close to rank with confidence.", "The gap depends on the order: in r²SCAN+U and on the same k-points, another state, with opposed spins and no net moment, has a gap that is 0.06 eV wider."]}, "run_times": {"this_property": ["r²SCAN+U relaxation in a fixed cell, 8 runs (32 atoms, 96 k-points, spin-polarised): from 1.7 min (4 steps) to 3.0 min (7 steps) on 16 vCPUs (AMD EPYC), summing to 19 min.", "r²SCAN+U single point with band energies, 3 runs (32 atoms, 96 k-points, bands at 38 k-points, spin-polarised): 51 to 59 s each on 16 vCPUs (AMD EPYC), summing to 2.8 min.", "Together these used 5.7 vCPU-hours."]}}